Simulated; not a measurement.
{"formula": "Y2OSe2", "space_group": "Ibam", "property": "spin–orbit splittings at the band edges", "method": {"name": "r²SCAN with spin–orbit coupling", "program": "dft", "known_error": "In our tests on 11 semiconductors with no atom heavier than tellurium, r²SCAN's split-off energies were typically 5% under the measured ones (in Carrier and Wei, arXiv:cond-mat/0403409), while its gaps are usually too narrow, and its spin splittings have had only one test against measurement (Sakano et al., arXiv:1205.3005)."}, "notes": ["The bands, and so the gap, were made self-consistent with spin–orbit coupling, with no atom moved.", "The crystal has an inversion, which with time reversal keeps every level twofold, so no band's spins are split.", "Coordinates of k are in the reciprocal axes of the conventional cell."], "caution": "The crystal's structure or ground state is in some doubt; see the notes after the results.", "values": {"r²SCAN_gap_without_the_coupling_eV": 0.86, "r²SCAN_gap_with_the_coupling_eV": 0.81, "valence_top_at": "Γ", "conduction_bottom_at": "zone-boundary point k = (0, 1, 0)", "valence_spin_splitting_meV": 0, "valence_spin_splitting_coefficient_α_eV_Å": 0, "conduction_spin_splitting_meV": 0, "conduction_spin_splitting_coefficient_α_eV_Å": 0}, "structure": {"cell": {"a": 6.775, "b": 11.009, "c": 5.717}, "sites": [["Y", "8j", 0.205, 0.0991, 0], ["O", "4a", 0, 0, 0.25], ["Se", "8j", 0.1436, 0.3549, 0]], "relaxed_in": "r²SCAN", "starting_structure": "a calculated one from the Alexandria database"}, "ground_state": {"method": "r²SCAN", "program": "dft", "energy_above_hull_meV_per_atom": 58, "magnetic_order": "none"}, "notes_on_the_results": {"notes": ["Without the coupling, neither edge is a threefold level that lies clear of the other bands, so no split-off energy is given.", "The remaining notes are on the crystal's structure and ground state.", "Another structure of this formula, one built by analogy with a form of Gd₂OSe₂, in space group Pnma, lies 44 meV per atom below the crystal.", "At its size, the gap in r²SCAN is typically 20 to 40% too narrow, by our tests, and can be under half the real one."]}, "run_times": {"this_property": ["r²SCAN+SOC single point with band energies (10 atoms, 72 k-points, with a search for the band edges over many further k-points): 12 s on 16 vCPUs (AMD EPYC)."]}}